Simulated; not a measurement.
{"formula": "MnCr2VO8", "space_group": "Cmmm", "property": "electric field gradients and quadrupole couplings", "method": {"name": "r²SCAN+U (U = 1.7 eV on Mn, 1 eV on Cr and 1 eV on V)", "program": "dft", "known_error": "In our tests on 74 crystals, none a known magnet or with a U, 83 quadrupole couplings lay typically 10% from the measured ones, but small ones can be far off, and in four salts with nearly degenerate d orbitals Fe's Mössbauer splittings were mostly 1.6 to 3 times too large."}, "notes": ["The gradients are for atoms at rest. Vzz is the tensor's principal value of largest size. A coupling is the size of eQVzz/h, for the isotope's tabulated quadrupole moment Q (Stone, IAEA, INDC(NDS)-0833, 2021). A site's number counts its element's sites in the structure's order.", "The gradients are those of the magnetic state, whose order, uneven filling of the orbitals or slight distortion can give a site a gradient or an asymmetry that the structure's symmetry forbids. Where it makes a site's atoms differ, the largest is given. An NQR line leaves out the hyperfine field of that order, which would split it.", "The remaining notes are on the crystal's structure and ground state.", "r²SCAN+U can choose the wrong magnetic order, or give one to a crystal that really has none."], "caution": "Some of these results are doubtful; see the notes after them.", "structure": {"cell": {"a": 6.266, "b": 6.337, "c": 5.768}, "sites": [["Mn", "2a", 0, 0, 0], ["Cr", "4l", 0, 0.5, 0.2488], ["V", "2d", 0, 0, 0.5], ["O", "4g", 0.2997, 0, 0], ["O", "4h", 0.3009, 0, 0.5], ["O", "8n", 0, 0.1919, 0.2544]], "relaxed_in": "r²SCAN+U (U = 1.7 eV on Mn, 1 eV on Cr and 1 eV on V)", "starting_structure": "a calculated one from the Alexandria database"}, "values": {"sites": {"Mn": {"Vzz_1e21_V_per_m2": -3.71, "asymmetry": 0.25, "isotope": "55Mn", "quadrupole_coupling_size_MHz": 29.6, "highest_NQR_line_MHz": 8.78}, "Cr": {"Vzz_1e21_V_per_m2": 5.65, "asymmetry": 0.79, "isotope": "53Cr", "quadrupole_coupling_size_MHz": 20.5, "highest_NQR_line_MHz": 11.3}, "V": {"Vzz_1e21_V_per_m2": -2.49, "asymmetry": 0.97, "isotope": "51V", "quadrupole_coupling_size_MHz": 3.14, "highest_NQR_line_MHz": 0.604}, "O1": {"Vzz_1e21_V_per_m2": 5.71, "asymmetry": 0.58, "isotope": "17O", "quadrupole_coupling_size_MHz": 3.53, "highest_NQR_line_MHz": 1.0}, "O2": {"Vzz_1e21_V_per_m2": 2.38, "asymmetry": 0.62, "isotope": "17O", "quadrupole_coupling_size_MHz": 1.47, "highest_NQR_line_MHz": 0.415}, "O3": {"Vzz_1e21_V_per_m2": -6.36, "asymmetry": 0.82, "isotope": "17O", "quadrupole_coupling_size_MHz": 3.94, "highest_NQR_line_MHz": 1.07}}}, "ground_state": {"method": "r²SCAN+U", "program": "dft", "energy_above_hull_meV_per_atom": 46, "magnetic_order": "ferrimagnetic", "kind_of_order_is_decided_in_this_method": false}, "notes_on_the_results": {"notes": ["By Löwdin's projections, V's d orbitals hold 3.08 electrons, and dxy + dx²−y² − (dxz + dyz)/2 − dz² is −0.25, with z along the axis of Vzz. These counts move charge from anions to cations, so they compare only between sites with like neighbours, and to about 0.03 electron. A positive imbalance makes Vzz more positive, but uneven p orbitals, which aren't counted, often outweigh it.", "At Mn, Cr, O1, O2 and O3, a coarser mesh of k-points may change the gradient by up to a quarter, or by 0.04 × 10²¹ V/m² where it is small.", "Where the asymmetry is near 1, Vzz's sign and axis say little.", "The remaining notes are on the crystal's structure and ground state.", "The magnetic order is undecided, since the lowest states are too close to rank with confidence.", "The electrons with a U may settle in several states, and this is the lowest that a search found in this cell.", "The crystal comes out as a metal with its U, which suits insulators: a U favours moments, and an order of charges or orbitals that would open a gap can be missed."]}, "run_times": {"this_property": ["r²SCAN+U single point with electric field gradients, 2 runs (12 atoms, spin-polarised): 33 s (768 k-points) and 54 s (1,568 k-points) on 16 vCPUs (AMD EPYC).", "r²SCAN+U single point (12 atoms, 768 k-points, spin-polarised): 30 s on 16 vCPUs (AMD EPYC).", "Together these used 31 vCPU-minutes."]}}